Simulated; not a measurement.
{"formula": "MgNi2Ga2", "space_group": "P4/mbm", "property": "Bader charges", "method": {"name": "r²SCAN, with Bader's analysis of the density", "program": "our DFT code", "known_error": "In our tests on over 100 crystals, our DFT code's and VASP's mean charges of an element differed by 0.01 e in the median, and by about 0.3 e at most, in perchlorates, where our DFT code's match a calculation with all the electrons."}, "notes": ["A Bader charge is not an oxidation state: in a salt it's usually smaller, and in an alloy it also counts how the atoms share the space.", "Our own script averages the atoms' charges, and gives any maximum of the density on a bond between two like atoms of a non-metal or metalloid to those atoms.", "Electrons between the atoms, as in an electride, count as an atom's unless the density has a maximum there."], "structure": {"cell": {"a": 6.965, "c": 2.775}, "sites": [["Mg", "2a", 0, 0, 0], ["Ni", "4h", 0.1653, 0.6653, 0.5], ["Ga", "4g", 0.3674, 0.8674, 0]], "relaxed_in": "r²SCAN", "starting_structure": "a calculated one from the Alexandria database"}, "values": {"mean_charges_e": {"Mg": 1.56, "Ni": -0.69, "Ga": -0.1}, "mean_basin_volumes_Å3": {"Mg": 5.9, "Ni": 15.8, "Ga": 14.9}}, "ground_state": {"method": "r²SCAN", "program": "our DFT code", "energy_above_hull_meV_per_atom": 70, "magnetic_order": "none"}, "run_times": {"this_property": ["Our DFT code, r²SCAN single point with Bader charges (10 atoms, 600 k-points): 26 s on 4 vCPUs (Intel Xeon)."]}}